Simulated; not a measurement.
{"material": "amorphous Nb₀.₉Al₀.₁O₂.₄ on 4H-SiC", "family": "amorphous insulators on GaN and silicon carbide", "design": {"channel": "4H-SiC", "host": "Nb", "guest": "Al", "share": 0.1, "nitrogen": 0}, "what": "one cell of amorphous Nb₀.₉Al₀.₁O₂.₄", "formula": "Al3Nb27O72", "method": "Quenched from the melt with the learned potential PET-MAD, which also gave the vibrations, and relaxed with its cell in r²SCAN (our DFT code). The gap with vibrations is from one snapshot, so its difference from the gap at rest is noisy. A gap is at Γ. It passes over one filled level for every 20 anions, and up to as many empty ones that are spread over fewer than ten atoms. The number of empty levels that are passed over is 0 in r²SCAN, 0 in HSE06, and in dielectric-dependent PBE0 0 at rest and 2 in the snapshot. So those four gaps may not all end on the same level. With no empty level passed over in each, and the same filled ones, the gaps would be 3.33, 4.35, 5.18 and 4.47 eV. Our DFT code is version 0.2.0, and VASP is version 6.6.1, in our patched build r10. PET-MAD gives forces in two ways, as the gradient of its energy and by a quicker direct prediction, which needn't agree with it. This cell was quenched with the gradient, and the glasses in the method's own check against measurements with the direct forces. The optical permittivity is from r²SCAN in VASP.", "check_against_measurements": {"summary": "Barriers for holes were compared with 18 photoemission values from three groups, mostly of simple oxides on GaN. A change of insulator within one group's values was 0.63 eV off, against 1.03 eV for predicting no change, but among the metal oxides alone it was hardly better than predicting no change. Barriers for electrons failed the same check (1.6 eV off, no better than no change), and oxynitrides, the interface's own dipole and the other properties are unchecked.", "properties": {"barrier for holes": {"bar": "missed, with an error in a change of 0.63 eV, where 0.5 was allowed and predicting no change gives 1.03", "least_change_taken_as_resolved": "0.65 eV"}}, "failed": {"barrier for electrons": "an error in a change of 1.63 eV, against a bar of 0.50 and 1.60 for predicting no change"}}, "known_limit": "Against 12 measured cases on GaN and SiC, ten of this method's conduction edges were within about 0.8 eV, as often high as low. MgO's was about 3 eV too low, and that of an oxide of Al and Ti 1.5 eV too high. So a change in the barrier for electrons between insulators was no better than predicting none.", "caveats": ["By our own rule, a cell is partly crystallised if its cations' strongest Bragg peak is over half a perfect crystal's. Glassy ones have 0.15 to 0.4 of it, and some lie between.", "The hybrid's gaps of these glasses can miss those of real films by about 2 eV either way. Silica's is 9.9 eV against a measured 8.9 (Afanas'ev and Stesmans, 2000), and MgO's barriers on GaN are 2.3 eV for holes and 0.1 for electrons, against a measured 1.2 and 2.8 (Supardan and colleagues, 2019)."], "quench_ps": 14.7, "partly_crystallised": false, "density_g_cm3": 3.736, "optical_permittivity_zz": 3.891, "gap_ev": {"r2scan": 3.33, "hse06": 4.352, "dielectric_dependent_pbe0": 5.184, "dielectric_dependent_pbe0_with_vibrations": 4.692}, "cations": {"Al": {"anions_around": 4.333, "median_bond_angstrom": 1.792}, "Nb": {"anions_around": 5.185, "median_bond_angstrom": 1.924}}, "largest_force_left_ev_angstrom": 0.055, "structure_from_learned_potential": {"lattice_angstrom": [[11.893, 0.0, 0.0], [0.0, 11.893, 0.0], [0.0, 0.0, 11.893]], "sites_fractional": [["Al", 0.1645, 0.5894, 0.6695], ["O", 0.4845, 0.3659, 0.0369], ["Nb", 0.5238, 0.4639, 0.924], ["O", 0.7004, 0.6731, 0.4514], ["Nb", 0.2375, 0.9859, 0.7294], ["O", 0.9781, 0.051, 0.1269], ["O", 0.7952, 0.9674, 0.7232], ["Nb", 0.2101, 0.7532, 0.2709], ["O", 0.0826, 0.6609, 0.2908], ["O", 0.3494, 0.3441, 0.3941], ["O", 0.4992, 0.0985, 0.8711], ["Nb", 0.7347, 0.6434, 0.288], ["O", 0.9263, 0.5343, 0.8798], ["O", 0.3574, 0.715, 0.2179], ["O", 0.9441, 0.1423, 0.8833], ["Nb", 0.8641, 0.2255, 0.7675], ["Nb", 0.4686, 0.248, 0.1569], ["Nb", 0.6666, 0.658, 0.6045], ["Al", 0.0703, 0.5052, 0.9116], ["Nb", 0.9982, 0.8235, 0.6343], ["O", 0.3555, 0.7726, 0.9981], ["O", 0.1459, 0.5742, 0.8109], ["O", 0.1005, 0.7138, 0.6146], ["O", 0.3002, 0.0481, 0.4202], ["O", 0.7398, 0.6857, 0.8716], ["O", 0.1642, 0.776, 0.1126], ["O", 0.0074, 0.2612, 0.6941], ["O", 0.2814, 0.7402, 0.4259], ["O", 0.7853, 0.0742, 0.0461], ["Nb", 0.8088, 0.3538, 0.3698], ["O", 0.308, 0.5829, 0.6221], ["O", 0.5668, 0.1042, 0.6641], ["Nb", 0.8298, 0.0887, 0.2009], ["Nb", 0.1772, 0.2705, 0.7894], ["O", 0.6077, 0.6551, 0.2066], ["O", 0.8667, 0.6095, 0.2002], ["O", 0.4514, 0.9049, 0.512], ["Nb", 0.2281, 0.3281, 0.2999], ["Nb", 0.7097, 0.0551, 0.6302], ["O", 0.5773, 0.1575, 0.0749], ["Nb", 0.9565, 0.0134, 0.9778], ["O", 0.159, 0.1144, 0.7905], ["O", 0.2914, 0.9385, 0.8624], ["Nb", 0.5107, 0.3181, 0.4472], ["O", 0.0902, 0.9389, 0.9497], ["O", 0.078, 0.502, 0.5805], ["O", 0.332, 0.2572, 0.8267], ["O", 0.0885, 0.9467, 0.6683], ["O", 0.5604, 0.3132, 0.8258], ["Nb", 0.2639, 0.0494, 0.2705], ["O", 0.3188, 0.3112, 0.1678], ["O", 0.8668, 0.8876, 0.9455], ["O", 0.9207, 0.0189, 0.3313], ["O", 0.9125, 0.7837, 0.7544], ["O", 0.4877, 0.1658, 0.4715], ["Nb", 0.0561, 0.3536, 0.5591], ["O", 0.4034, 0.116, 0.2254], ["O", 0.1583, 0.4589, 0.2637], ["O", 0.1719, 0.1716, 0.26], ["Nb", 0.6354, 0.079, 0.9457], ["Nb", 0.471, 0.217, 0.7571], ["O", 0.4545, 0.3295, 0.6265], ["O", 0.5078, 0.4747, 0.493], ["O", 0.6832, 0.4742, 0.9218], ["O", 0.6741, 0.3078, 0.4486], ["O", 0.5459, 0.8507, 0.1008], ["O", 0.7235, 0.0001, 0.2651], ["O", 0.7252, 0.1523, 0.8386], ["Nb", 0.237, 0.8751, 0.0118], ["O", 0.2896, 0.8394, 0.6591], ["Nb", 0.4479, 0.5037, 0.6426], ["Al", 0.4104, 0.05, 0.5182], ["O", 0.4182, 0.4813, 0.8036], ["Nb", 0.7892, 0.5345, 0.8187], ["O", 0.6821, 0.7902, 0.6795], ["Nb", 0.7663, 0.8333, 0.8313], ["O", 0.8056, 0.1785, 0.6236], ["O", 0.6532, 0.9252, 0.9008], ["O", 0.1837, 0.9039, 0.296], ["Nb", 0.0129, 0.536, 0.2081], ["O", 0.1232, 0.2988, 0.4338], ["O", 0.8002, 0.7941, 0.2971], ["Nb", 0.4747, 0.7251, 0.1028], ["O", 0.9094, 0.8516, 0.5046], ["O", 0.7101, 0.9833, 0.4913], ["O", 0.4957, 0.6757, 0.5854], ["O", 0.8167, 0.3673, 0.7806], ["O", 0.2002, 0.3348, 0.6511], ["O", 0.5372, 0.3114, 0.2775], ["O", 0.2784, 0.9815, 0.1107], ["Nb", 0.8177, 0.9191, 0.3863], ["O", 0.0577, 0.5246, 0.0608], ["O", 0.3464, 0.0738, 0.6532], ["Nb", 0.3731, 0.7749, 0.5463], ["O", 0.7368, 0.4872, 0.3337], ["O", 0.1041, 0.3595, 0.8934], ["O", 0.9026, 0.3542, 0.4958], ["O", 0.5087, 0.6025, 0.9961], ["O", 0.9384, 0.4135, 0.2737], ["O", 0.599, 0.5385, 0.7007], ["O", 0.8075, 0.2317, 0.2613], ["O", 0.8001, 0.5873, 0.665]]}, "structure_after_r2scan": {"lattice_angstrom": [[11.83, 0.134, -0.08], [0.134, 12.016, -0.127], [-0.08, -0.127, 11.701]], "sites_fractional": [["Al", 0.1519, 0.5917, 0.6716], ["O", 0.4897, 0.371, 0.0353], ["Nb", 0.5231, 0.4665, 0.9207], ["O", 0.6875, 0.6561, 0.4541], ["Nb", 0.2328, 0.995, 0.7312], ["O", 0.9802, 0.0348, 0.1179], ["O", 0.7796, 0.941, 0.7021], ["Nb", 0.2131, 0.7679, 0.2715], ["O", 0.0883, 0.6742, 0.2964], ["O", 0.37, 0.3789, 0.3954], ["O", 0.4998, 0.0935, 0.8605], ["Nb", 0.7257, 0.6377, 0.2911], ["O", 0.9206, 0.5161, 0.8782], ["O", 0.3579, 0.7228, 0.2144], ["O", 0.9412, 0.1347, 0.8772], ["Nb", 0.8682, 0.2197, 0.7606], ["Nb", 0.4795, 0.2524, 0.1531], ["Nb", 0.6461, 0.6205, 0.6033], ["Al", 0.0658, 0.5108, 0.9168], ["Nb", 0.9938, 0.8243, 0.6303], ["O", 0.355, 0.7761, 0.9907], ["O", 0.1347, 0.5819, 0.8154], ["O", 0.1017, 0.7179, 0.6084], ["O", 0.3273, 0.0523, 0.4204], ["O", 0.7453, 0.6744, 0.8791], ["O", 0.1651, 0.7901, 0.1135], ["O", 0.0076, 0.2699, 0.6992], ["O", 0.2962, 0.7533, 0.4261], ["O", 0.7886, 0.068, 0.032], ["Nb", 0.8187, 0.3522, 0.3603], ["O", 0.2908, 0.5593, 0.6246], ["O", 0.5514, 0.1018, 0.6461], ["Nb", 0.8339, 0.0847, 0.1924], ["Nb", 0.1758, 0.2763, 0.7997], ["O", 0.6008, 0.6483, 0.2022], ["O", 0.8683, 0.6179, 0.2149], ["O", 0.4697, 0.9138, 0.5253], ["Nb", 0.2446, 0.3443, 0.3046], ["Nb", 0.7055, 0.0541, 0.6318], ["O", 0.5855, 0.1584, 0.0632], ["Nb", 0.9556, 0.0019, 0.9649], ["O", 0.1523, 0.1227, 0.7957], ["O", 0.2989, 0.9531, 0.8621], ["Nb", 0.5245, 0.328, 0.4521], ["O", 0.0935, 0.931, 0.9325], ["O", 0.0586, 0.5061, 0.5871], ["O", 0.3311, 0.254, 0.8379], ["O", 0.0783, 0.9462, 0.6785], ["O", 0.5602, 0.308, 0.8249], ["Nb", 0.2792, 0.0593, 0.2725], ["O", 0.3302, 0.3194, 0.1695], ["O", 0.8674, 0.8814, 0.9271], ["O", 0.9189, 0.0119, 0.3212], ["O", 0.9048, 0.7673, 0.7399], ["O", 0.4922, 0.1818, 0.4631], ["Nb", 0.0592, 0.3583, 0.5618], ["O", 0.4152, 0.1232, 0.2185], ["O", 0.1658, 0.4682, 0.2624], ["O", 0.1917, 0.1861, 0.2673], ["Nb", 0.6391, 0.0706, 0.9353], ["Nb", 0.4648, 0.2158, 0.7581], ["O", 0.4455, 0.3304, 0.6252], ["O", 0.5478, 0.4805, 0.5315], ["O", 0.6859, 0.4644, 0.941], ["O", 0.6868, 0.3092, 0.4473], ["O", 0.5452, 0.8509, 0.1035], ["O", 0.7201, 0.0084, 0.2528], ["O", 0.7217, 0.1298, 0.8117], ["Nb", 0.2389, 0.8814, 0.0079], ["O", 0.2869, 0.8518, 0.6557], ["Nb", 0.4309, 0.4958, 0.6616], ["Al", 0.4328, 0.0622, 0.5314], ["O", 0.3931, 0.468, 0.8143], ["Nb", 0.7775, 0.5188, 0.8275], ["O", 0.67, 0.7545, 0.683], ["Nb", 0.7576, 0.8142, 0.8187], ["O", 0.8181, 0.1596, 0.6161], ["O", 0.6508, 0.9157, 0.8939], ["O", 0.1932, 0.918, 0.2999], ["Nb", 0.0174, 0.5489, 0.2167], ["O", 0.1434, 0.3165, 0.4389], ["O", 0.7709, 0.7955, 0.3038], ["Nb", 0.4747, 0.7277, 0.1008], ["O", 0.9076, 0.858, 0.4963], ["O", 0.7024, 0.9933, 0.4835], ["O", 0.4753, 0.6686, 0.6053], ["O", 0.8, 0.3509, 0.7849], ["O", 0.1991, 0.3428, 0.6626], ["O", 0.548, 0.3157, 0.2766], ["O", 0.2795, 0.9878, 0.1099], ["Nb", 0.8086, 0.9228, 0.381], ["O", 0.0538, 0.5425, 0.0657], ["O", 0.3378, 0.0837, 0.6535], ["Nb", 0.3841, 0.7911, 0.5502], ["O", 0.7362, 0.4804, 0.3205], ["O", 0.1079, 0.3667, 0.9081], ["O", 0.9105, 0.3389, 0.4913], ["O", 0.5051, 0.6049, 0.9888], ["O", 0.9464, 0.4249, 0.2818], ["O", 0.5773, 0.5364, 0.7477], ["O", 0.8203, 0.232, 0.2488], ["O", 0.7765, 0.5479, 0.6624]]}, "run_times": ["r²SCAN and HSE06 on the channel's crystal in our DFT code (8 atoms): 8 s on 16 vCPUs (Intel Xeon).", "melt and quench of the insulator on the channel with PET-MAD, 10 runs (275 atoms): 995 to 2,035 s each on 16 vCPUs (AMD EPYC).", "r²SCAN relaxation of the stack in our DFT code, 10 runs (371 atoms): 245 to 726 s each on 16 vCPUs (AMD EPYC, Intel Xeon).", "melt, quench and vibrations of the glass with PET-MAD, on its energy's gradient, 6 runs (102 atoms): 2,949 to 3,103 s each on 4 vCPUs (AMD EPYC).", "r²SCAN relaxation of the glass in our DFT code, 6 runs (102 atoms): 189 to 676 s each on 16 vCPUs (AMD EPYC, Intel Xeon).", "levels of the glass in our DFT code, once with HSE06 and twice with dielectric-dependent PBE0, 6 runs (102 atoms): 336 to 571 s each on 16 vCPUs (AMD EPYC, Intel Xeon)."]}